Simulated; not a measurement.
{"formula": "Fe6GeSi", "space_group": "P4/mmm", "property": "optical response and colour of a metal", "method": {"name": "r²SCAN", "program": "dft", "known_error": "In our tests on 21 metals, its reflectance near 633 nm missed the measured one by 4 percentage points in the median, but by 19 to 28 in copper, TiN and AuAl₂, and in an earlier test by 38 in VN."}, "notes": ["The spectrum is that of independent particles, without local fields or spin–orbit coupling. The free electrons' damping isn't calculated, but taken as 0.1 eV. The transitions between bands are smeared by 0.1 eV, and their lifetimes, which would smooth peaks and dips, are left out.", "A reflectance is a flat surface's at normal incidence, and the colour is that of its mirror reflection in daylight. They and ε are means over polarisations. The film is free-standing and has that mean ε, and the sunlight is AM1.5G. The sphere is far smaller than the wavelength, and a value for a range is a mean over photon energy.", "These are the figures of the magnetic order that is given, and can change much with that order. The plasma energy and colour can be far off if the moments are false.", "The lowest plasmon is taken as the first energy at which ε₁ rises through zero with an ε₂ under 2, or under 5 if that zero is sharp. The strongest peak of energy loss can lie far higher. Over 8 eV ε₁ often grazes zero, so the plasmon can be many eV wide, and another zero could have counted. Its energy hasn't been tested against measurement.", "The remaining notes are on the crystal's structure and ground state.", "r²SCAN puts the magnetic metals Cr, Fe and Co too low in energy beside many of their compounds, so one that has been made can seem unstable, most of all where that element is among its competing phases.", "r²SCAN can give a metal moments that are too large, or that the real one lacks, and can choose the wrong order."], "caution": "The crystal's structure or ground state is in some doubt; see the notes after the results.", "structure": {"cell": {"a": 4.167, "c": 5.363}, "sites": [["Fe", "1a", 0, 0, 0], ["Fe", "1d", 0.5, 0.5, 0.5], ["Fe", "4i", 0, 0.5, 0.2419], ["Ge", "1b", 0, 0, 0.5], ["Si", "1c", 0.5, 0.5, 0]], "relaxed_in": "r²SCAN", "starting_structure": "a calculated one from the Open Quantum Materials Database"}, "values": {"unscreened_plasma_energy_of_free_electrons_eV": 6.13, "polarisation_of_plasmon_and_onset": "none, as they are those of the mean ε", "lowest_plasmon_eV": 20.1, "interband_onset_eV": null, "reflectance_percent": {"450 nm": 51, "550 nm": 52, "633 nm": 53, "650 nm": 52}, "permittivity_at_633_nm": {"ε1": 0.19, "ε2": 19}, "interband_ε2": {"0.5 eV": 23, "0.75 eV": 11, "1 eV": 9.3, "1.25 eV": 15, "1.5 eV": 22, "2 eV": 19, "3 eV": 13, "5 eV": 6.7}, "colour_CIELAB": {"L*": 78, "a*": 0, "b*": 2, "C*": 2}, "sunlight_absorbed_by_an_opaque_piece_percent": 40, "daylight_through_a_10_nm_film_percent": 24, "width_of_hyperbolic_range_eV": 0.0, "absorption_of_a_small_sphere_in_water_um2_per_um3": {"400 to 700 nm": 16, "700 to 1350 nm": 7.0}, "mean_interband_ε2_from_800_to_2500_nm": 15}, "ground_state": {"method": "r²SCAN", "program": "dft", "energy_above_hull_meV_per_atom": 40, "magnetic_order": "ferromagnetic"}, "notes_on_the_results": {"notes": ["The DFT code found the electrons' ground state again for the spectrum, with its own PAW datasets, at the structure that an earlier build had relaxed. The spectrum's ε₁ includes, at each photon energy, the part from the empty bands above those that are summed, and from the atoms' cores where their datasets allow that.", "The mean ε₁ first rises through zero at 1.27 eV, but with an ε₂ of 17 that is too damped to count as a plasmon. The lowest zero that is sharp, or has little loss, is the plasmon at 20.10 eV.", "Up to 8 eV, the mean ε₂ of the transitions between bands has a local peak of 22 at 1.5 eV. It is already over 1 at 0.3 eV, the lowest energy that is looked at, so no onset is given. A clear window, in which it stays under 1 just above the plasmon, is looked for only where the plasmon lies under 5 eV.", "At 633 nm, by axis, ε is −3.5 + 22i across c and 7.5 + 14i along c. Depending on the polarisation, it reflects 58% across c and 42% along c, a contrast of 16 points.", "The absorption of a small sphere of it in water has no strong, clear peak between 0.5 and 5 eV, but rises to 57 μm² per μm³ by 5 eV. The sphere's plasmon needs ε₁ near −3.5 and a small ε₂.", "From 1.73 eV to 2.41 eV, ε₁ is negative for one polarisation and positive for another, and that is the widest of several such stretches. But to count as hyperbolic it has to be larger in size than ε₂ in both, and no such range is 0.05 eV wide. Within that stretch it comes nearest at 2.08 eV, where ε is −4.4 + 19i across c and 7.9 + 18i along c.", "ε₁ only grazes zero at the plasmon of 20.10 eV, so a small change in ε₁ would remove that crossing. At energies just above the plasmon it stays under 0.01, and it turns negative again at 20.62 eV. Its widest positive stretch after that is from 20.77 eV to the spectrum's end, at 24.00 eV.", "The remaining notes are on the crystal's structure and ground state.", "Another structure of this formula, one built by analogy with a form of Ni₆GeSi, in space group P4/mmm too but with its atoms arranged differently, lies 32 meV per atom below the crystal."]}, "run_times": {"this_property": ["r²SCAN single point with independent-particle optics (8 atoms, 972 k-points, 61 empty bands, k·p interpolation between 486 of the k-points, spin-polarised): 4.2 min on 16 vCPUs (Intel Xeon)."]}}